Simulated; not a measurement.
{"defect": "a regular Si atom, as a place where a carrier may trap itself", "place": "2.4 Å into the amorphous SiO₂ from interface 4, the lower (001) face of Si₀.₇₅Ge₀.₂₅ under SiO₂", "stack": "HfO₂/SiO₂ on Si₀.₇₅Ge₀.₂₅(001)", "series": ["regular sites of one stack as traps, in a stack of HfO₂/SiO₂ on Si₀.₇₅Ge₀.₂₅(001)"], "model": "The clean cell has 289 atoms and is 10.9 × 10.9 Å in the plane. It repeats 16 Å of Si₀.₇₅Ge₀.₂₅, 6 Å of amorphous SiO₂, 10 Å of amorphous HfO₂ and 6 Å of amorphous SiO₂, with no vacuum. The cell is a periodic stack of 16 Å of Si₀.₇₅Ge₀.₂₅(001), at Si's r²SCAN lattice in the plane, and 10 Å of amorphous HfO₂, of about 9.5 g/cm³, with 6 Å of amorphous SiO₂ between them on each side. The alloy is ordered, and its outermost plane on each face is all Si. The channel's two faces have 24 Si–O and 4 Si–H bonds, and 2 Si–Si between their own atoms. The film has just enough oxygen to close every shell. The learned potentials NEP89 and PET-MAD melted the film and cooled it over about 160 ps, with restraints that kept the faces' chosen bonds, the layers and a small dipole, and kept it from crystallising. It was chosen from several such quenches for a clean gap and a weak field in the channel, in r²SCAN, as HfO₂/SiO₂ on Si(001), whose elements were then changed. r²SCAN made and undid 12 defects in it, to let it settle, and relaxed its atoms and its period. A real interface has many local structures, and this is only one model.", "method": "Plane-wave PAW DFT in our DFT code, with waves that fade out about a cutoff of 510 eV and end at 561, the one k-point (¼, ¼, ¼) and 0.01 eV of Gaussian smearing. The meta-GGA r²SCAN and the screened hybrid HSE06 each relaxed all the atoms, at a fixed lattice. The learned potential PET-MAD, which knows no charge, relaxed 40 starts near this site and proposed 9 forms. Rough neutral single points, and then the relaxed states' orbitals, suggested which charges could be stable with the Fermi level between about -1.6 and 2.5 eV on HSE06's scale below. No charge past ±4 was tried, nor past ±2 in a cell that differs from the clean one only by an O atom or an added H. r²SCAN relaxed the likeliest forms, and some that were built by rule, with the charge 0 or −1. In each charge that it held, it also relaxed any new form among the lowest two that another learned potential found from those forms and 32 or more distortions. That search had two rounds, whose starts and forms are counted together, repeats included. The second had more and other distortions, and handed up to twice as many forms to r²SCAN. HSE06 relaxed the lowest of them and further starts, with the charge 0 or −1. Each charge's lowest state was then solved again, in every functional, with a free spin and a search for lower electronic states. A charge counts only if it stays at the defect. Its periodic images are removed by this study's own solution of Komsa and Pasquarello's model, with a Gaussian charge and a fitted dipole between layers of calculated permittivity, lined up at the far atoms. As a check, HSE06 relaxed each state again in a cell of twice the area, without that search. A layer's band edges are calculated apart, in the same functional on a k-mesh, and lined up by the potential at its inner atoms. They are the bulk material's, and lack a thin layer's confinement, though a monolayer's are those of the lone sheet. A crystal's have r²SCAN's shift from spin–orbit coupling, which nothing else has, and a glass's lie in the tails of its bands. No energy has vibrations or temperature.", "known_errors": "Against 10 measured levels of dangling bonds at Si and SiC under SiO₂, HSE06 was 0.58 eV off on average (28% of the gap). That failed our check, as it did no better between like cases than predicting no change. On Si its +1/0 levels were on average 0.31 eV too low (28%), and its 0/−1 levels 0.13 eV too high (12%). On SiC those of a C adatom over a second-layer C, which may not be the measured centre, were 2.01 eV too high (62%). Against 46 measured levels of main-group defects in bulk crystals, placed in the middle of such stacks' channels, HSE06 gave a value for 43, and was 0.13 eV off on average (7% of the gap). That missed our marks, but beat predicting no change between like cases. Against 24 measured levels of transition metals placed likewise, HSE06 was 0.18 eV off on average (13% of the gap). That passed our check. Against 9 measured levels in insulators, which are less surely assigned, HSE06 gave a value for 7, and was 0.54 eV off on average (8% of the insulator's calculated gap), mostly too low. That missed our marks, but beat predicting no change between like cases. Against 36 measured valence offsets at insulators, HSE06 was 0.73 eV off on average (36% of their size), mostly too low. That missed our marks, but beat predicting no change between like cases. HSE06's isotropic hyperfine couplings were a median of 22% from 9 measured ones. That missed our marks, but beat predicting no change between like cases. This stack's HSE06 barrier for holes from amorphous HfO₂ into amorphous SiO₂, as a mean over its interfaces, is 0.54 eV (53%) under the median of 2 laboratories' measurements. A 4×4 k-mesh moved r²SCAN's formation energies of seven defects by up to 0.03 eV (about 1%) in a stack on Si that is 12 Å wide, and a Si vacancy's by 0.18 eV (about 5%) in one of 11 Å. The search for forms had one round unless the method says two, and it can miss a lower one, above all in a glass. After one round, a harder search put some charge over 0.1 eV lower in r²SCAN in 18 of 70 random defects, by 0.55 eV on average (19% of those formation energies) and up to 1.3. After two, a third round did so in 8 of 50 others, by 0.47 eV on average (23% of those formation energies) and up to 1.0. A state with fewer than two unpaired electrons had our DFT code's light search for lower electronic states, and its standard one lowered none of 180 such states. In 139 defects, VASP's r²SCAN levels on the same structures differed by 0.02 eV on average (0.8% of the first layer's HSE06 gap).", "notes": ["The clean stack has this site as it stands, so the formation energies are only those of charging or reshaping it.", "None of the other charges that were tried gave HSE06 a deep level in that range. This cell can't show a shallow level.", "The defect may have further levels in its own layer's wider gap, since a charge whose orbital lies in the bands of Si₀.₇₅Ge₀.₂₅ can't be kept on it here."], "conventions": "Edges, levels and orbitals count from each functional's own valence edge of Si₀.₇₅Ge₀.₂₅, where that layer comes nearest to the defect. A formation energy has the Fermi level there. Atoms keep their numbers in the clean stack. The near atoms' places count from the defect's centre, with z across the layers. Each is at its periodic image nearest that, so a bond may cross the cell's edge. An IAO charge is an atom's charge in our DFT code's intrinsic atomic orbitals.", "the_site_in_the_clean_stack_in_HSE06": {"atoms": [{"atom": "Si243", "bonds_angstrom": ["O 1.618", "O 1.627", "O 1.639", "O 1.665"], "bond_angles_degrees": [103.2, 103.4, 105.0, 108.5, 113.0, 122.6], "iao_charge": 1.84}]}, "band_edges_eV": {"HSE06": {"Si₀.₇₅Ge₀.₂₅": {"valence": 0.0, "conduction": 0.91}, "amorphous HfO₂": {"valence": -3.51, "conduction": 2.05}, "amorphous SiO₂": {"valence": -4.11, "conduction": 3.36}}, "HISS": {"Si₀.₇₅Ge₀.₂₅": {"valence": 0.0, "conduction": 1.17}, "amorphous HfO₂": {"valence": -3.94, "conduction": 2.42}, "amorphous SiO₂": {"valence": -4.65, "conduction": 3.89}}, "TASK": {"Si₀.₇₅Ge₀.₂₅": {"valence": 0.0, "conduction": 0.84}, "amorphous HfO₂": {"valence": -3.25, "conduction": 2.07}, "amorphous SiO₂": {"valence": -3.89, "conduction": 4.61}}, "r²SCAN": {"Si₀.₇₅Ge₀.₂₅": {"valence": 0.0, "conduction": 0.57}, "amorphous HfO₂": {"valence": -2.99, "conduction": 1.45}, "amorphous SiO₂": {"valence": -3.5, "conduction": 2.86}}, "G₀W₀ from HSE06, in the bulk crystal, on HSE06's scale, with no like correction to the defect's levels": {"known_error": "G₀W₀'s edges aren't shown to be better than the hybrids'. It has no vertex terms or vibrations, its gap of Si is 1.41 eV, or 26% over the 1.12 measured at room temperature, and a start from r²SCAN made seven crystals' gaps 6 to 15% narrower.", "Si₀.₇₅Ge₀.₂₅": {"valence": -0.55, "conduction": 0.63}}}, "lowest held charges as the Fermi level rises through the gap of Si₀.₇₅Ge₀.₂₅": {"HSE06": ["0"], "HISS": ["0"], "TASK": ["0"], "r²SCAN": ["0"]}, "charge_states": [{"charge": "0", "formation_energy_eV": {"HSE06": 0.0, "HISS": 0.0, "r²SCAN": 0.0}, "in_HSE06": {"net_spin_moment_mu_B": 0, "atoms": [{"atom": "Si243", "bonds_angstrom": {"O111": 1.617, "O232": 1.627, "O194": 1.639, "O276": 1.665}, "bond_angles_degrees": [103.2, 103.5, 105.0, 108.5, 113.0, 122.6], "iao_charge": 1.84, "iao_charge_in_the_clean_stack": 1.84}], "largest_move_of_a_host_atom_angstrom": {"within 5 Å": 0.0, "beyond": 0.0}, "included_correction_for_periodic_images_eV": 0.0, "near_atoms_angstrom": {"Si243": [0.0, 0.0, 0.0], "O111": [-0.09, -0.7, 1.46], "O232": [-0.04, -1.17, -1.13], "O194": [1.53, 0.57, -0.1], "O276": [-1.33, 0.93, -0.36], "Si224": [0.79, -1.48, -2.45], "Si1": [0.71, -0.59, 2.91], "H116": [-2.16, 1.67, 1.75], "Si228": [3.16, 0.83, -0.06], "Si131": [-2.86, 1.48, -0.7], "O109": [1.95, 0.43, 2.67], "O157": [0.49, 3.25, -1.02], "O267": [2.29, -0.83, -2.56], "O235": [1.55, 1.44, -3.38], "O133": [-0.01, -1.1, -3.84], "O209": [3.47, 1.36, -1.59], "O161": [-4.05, 0.54, -0.17]}}, "change of HSE06's formation energy in a cell of twice the area, eV": 0.0}], "charges_tried_and_not_held": {"HSE06": {"−1": "an electron lay in the stack's own empty states, wholly or in part"}, "r²SCAN": {"−1": "an electron lay in the stack's own empty states, wholly or in part"}}, "run_times": ["r²SCAN relaxation in our DFT code (289 atoms): 197 s on 16 vCPUs (AMD EPYC).", "search of the defect's forms with the learned potential PET-MAD, 2 runs (289 atoms): 233 to 309 s each on 16 vCPUs (AMD EPYC, Intel Xeon).", "r²SCAN single point with a search for lower states in our DFT code (289 atoms): 242 s on 32 vCPUs (AMD EPYC).", "r²SCAN rough single points on the proposed forms in our DFT code, 3 runs (289 atoms): 85 to 457 s each on 16 vCPUs (AMD EPYC 9755, Intel Xeon Platinum 8375C).", "r²SCAN relaxation in our DFT code, 4 runs (289 atoms): 13 to 52 s each on one H100.", "relaxations with a learned potential, and not DFT, 2 runs (289 atoms): 5 to 12 s each on one shared H100.", "r²SCAN single point with a search for lower states in our DFT code (289 atoms): 22 s on one H100.", "HSE06 relaxation in our DFT code (289 atoms): 642 s on 32 vCPUs (AMD EPYC).", "HSE06 single point with a search for lower states in our DFT code (289 atoms): 87 s on one H200.", "HSE06 relaxation in our DFT code, 4 runs (289 to 578 atoms): 26 to 176 s each on one H100.", "HSE06 single point with a search for lower states in our DFT code (289 atoms): 79 s on one H100.", "HISS single point with a search for lower states in our DFT code, 2 runs (289 atoms): 105 to 117 s each on one H100.", "TASK single point with a search for lower states in our DFT code (289 atoms): 24 s on one H100.", "TASK single point with a search for lower states in our DFT code (289 atoms): 222 s on 32 vCPUs (AMD EPYC)."]}